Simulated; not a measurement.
{"material": "amorphous W₅₆N₃₉Mo₅", "nominal_atomic_percent": {"Mo": 5.0, "N": 39.0, "W": 56.0}, "how_its_cells_were_made": "The learned potential PET-MAD-S 1.6 cooled 6 melts of about 100 atoms (starting temperature 3900 to 4400 K) at 87 to 96 K/ps, with its pressure corrected to DFT's, to 45% of their starting temperature, and then to 300 K in a few ps. VASP, in r²SCAN at one k-point, without spin, then relaxed each glass's atoms and volume at 0 K. Springs keep nitrogen atoms from pairing while a cell is hot, so a real melt might lose that nitrogen as gas. So fast a quench leaves more disorder than a real glass has, and the composition may really crystallise or unmix.", "cell": "Number 5 of 6. One cell's values scatter about the glass's.", "atoms_in_the_cell": {"Mo": 5, "N": 38, "W": 55}, "structure": {"method": "A learned potential's quench, relaxed in r²SCAN by VASP.", "cubic_cell_side_angstrom": 10.799, "positions_angstrom": {"Mo": [[6.72, 1.32, 8.58], [5.78, 3.57, 3.58], [4.03, 9.83, 3.54], [6.75, 9.48, 8.35], [3.04, 7.89, 7.73]], "N": [[2.4, 7.0, 9.46], [8.92, 2.87, 1.74], [5.14, 8.23, 7.95], [9.06, 8.32, 5.86], [9.53, 8.21, 3.01], [3.1, 3.18, 7.77], [5.42, 6.43, 10.55], [5.32, 7.23, 5.38], [0.46, 3.87, 6.31], [1.26, 7.11, 7.07], [7.2, 9.99, 2.17], [6.58, 9.03, 10.38], [7.59, 1.21, 5.11], [0.36, 10.79, 9.48], [9.47, 0.35, 0.88], [4.39, 3.54, 0.16], [6.7, 9.7, 6.16], [0.92, 9.32, 4.82], [8.29, 3.63, 6.64], [0.77, 8.15, 1.65], [3.73, 9.28, 10.6], [5.27, 8.25, 2.75], [2.17, 6.1, 3.86], [0.58, 2.48, 0.28], [6.23, 4.87, 1.93], [6.6, 1.59, 1.08], [1.77, 3.31, 4.42], [0.55, 4.22, 8.86], [10.31, 5.48, 2.73], [2.94, 1.02, 10.06], [3.85, 2.85, 2.73], [8.27, 2.59, 8.95], [9.93, 1.52, 6.09], [5.42, 1.33, 7.02], [8.85, 3.63, 4.17], [4.66, 3.42, 5.36], [3.5, 9.91, 7.53], [4.13, 5.84, 7.67]], "W": [[0.36, 7.62, 9.04], [9.2, 10.13, 2.6], [5.1, 8.13, 0.77], [2.34, 7.87, 0.47], [2.23, 9.91, 9.27], [3.32, 4.48, 3.98], [6.55, 2.68, 6.1], [8.19, 4.84, 2.65], [7.48, 8.01, 2.67], [1.4, 9.59, 2.84], [8.54, 7.01, 7.66], [7.73, 2.95, 0.03], [9.39, 9.88, 8.71], [8.33, 7.97, 10.18], [1.76, 2.6, 9.3], [10.72, 0.27, 4.67], [4.15, 4.25, 8.95], [2.39, 10.46, 5.88], [9.93, 7.05, 1.26], [7.95, 5.12, 5.39], [4.79, 9.13, 6.05], [7.31, 4.45, 8.22], [9.74, 6.68, 4.27], [2.28, 1.58, 3.52], [5.86, 6.58, 8.63], [2.46, 3.15, 1.2], [4.38, 5.33, 1.11], [2.0, 7.71, 5.13], [1.74, 5.29, 10.05], [10.8, 5.74, 6.58], [9.87, 1.61, 9.93], [7.22, 7.86, 5.3], [1.6, 5.45, 1.92], [3.4, 7.31, 2.87], [5.28, 5.29, 6.09], [0.08, 1.51, 2.02], [9.74, 5.38, 9.5], [4.42, 1.28, 5.24], [3.67, 1.11, 8.06], [3.02, 10.72, 1.09], [7.95, 2.05, 3.31], [8.54, 10.61, 6.19], [7.5, 10.73, 0.11], [6.62, 10.46, 4.1], [5.13, 1.27, 2.46], [9.95, 3.26, 7.78], [0.02, 9.63, 0.36], [10.6, 2.9, 4.56], [2.01, 2.47, 6.33], [4.94, 1.74, 10.57], [7.35, 5.62, 0.09], [0.37, 0.73, 7.52], [10.75, 8.73, 6.61], [10.3, 4.2, 1.0], [5.74, 6.28, 3.48]]}}, "density": {"method": "The volume that VASP's r²SCAN gave after the learned potential's quench.", "known_error": "Against 31 measured amorphous metals it was 3% high on average, and its root-mean-square error in a change was 9%.", "g_per_cm3": 14.7}, "resistivity": {"method": "Calculated by the Kubo–Greenwood formula, in r²SCAN without spin, by our plane-wave PAW DFT code, at 500 eV on a shifted 3×3×3 mesh. The formula's delta function is broadened to a half-width of 0.1 eV at 1/e of its height. The conductivity is averaged over the axes. The structure is VASP's relaxed one, with no thermal motion, so the temperature enters only by the Fermi function. Spin–orbit coupling, localisation beyond the cell, and a real sample's impurities, voids and surfaces are left out.", "known_error": "It narrowly missed our bar on 93 measured amorphous metals with under 40% of Mn, Fe and Co. It was about 10% low on average, and the root-mean-square error of the logarithm was 26% (32% among films), against 53% for one constant. By a split made afterwards, the 71 that are based on transition metals give 21% against 28%, with 83% of clearly different pairs in the right order, where our bar is 85%. All ten that measure over 300 µΩ cm came out at 0.4 to 0.7 of that. Only one of the 93 held nitrogen, and none was a boride or phosphide of an early transition metal.", "at_300_k_microohm_cm": 206.0, "at_other_broadenings_microohm_cm": {"0.05 eV": 210.0, "0.2 eV": 203.0, "0.4 eV": 201.0}, "notes_on_the_results": {"cautions": ["The ten checked alloys that were calculated at over 200 µΩ cm came out at 0.5 to 1.4 of their measured values, and mostly too low."]}}, "density_of_states": {"method": "Our sums over the same levels, in r²SCAN without spin, by our plane-wave PAW DFT code, each broadened by exp(−x²/s²) with s = 0.15 eV, and counting both spins.", "known_error": "It wasn't checked against measurements. A measured Sommerfeld coefficient is larger than the bare one, by the electrons' coupling to vibrations and spins.", "at_the_fermi_level_per_ev_and_atom": 0.43}, "run_times": ["r²SCAN ground state and Kubo–Greenwood sums in our DFT code (98 atoms): 161 s on 16 vCPUs (AMD EPYC)."]}